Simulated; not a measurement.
{"step": "Ta(CH3)* → Ta(CH2)* + H*", "face": "ε-TaN(10-11)", "about": "Part of a network of reactions for the thermal atomic layer deposition of TaN on itself. The slab was cut from the crystal at rev-vdW-DF2's lattice (a = 5.210, c = 2.913 Å), and is 9.2 Å thick, with its lowest 58% of atoms held and N outermost. In rev-vdW-DF2 it had the lowest surface energy of 12 endings with the film's own formula, of 4 low-index faces that aren't polar, each in its smallest cell. In rev-vdW-DF2's tests of this slab with Cl, CO and an adatom, a finer k-mesh than the energies' moved an energy of adsorption by up to 0.02 eV (0.7%), a wider cell (where the site was the same) by 0.006 eV (0.3%), and more held layers by 0.03 eV (1.1%), where the percentages are of those energies' mean size. Vibrations are taken on a rigid slab, so by the reduced mass the stretch of a bond to one of its N, other than H's, can be a quarter or more too low. The film is taken to be this form of the crystal, though it may grow in another, or be amorphous.", "method": "Plane-wave PAW DFT in our DFT code. rev-vdW-DF2 made the structures and vibrations, from starts that learned potentials proposed, and r²SCAN+rVV10, optB88-vdW and RPBE are single points on those structures. optB88-vdW is close kin to rev-vdW-DF2, so their agreement shows little, and RPBE has no dispersion, so it binds large fragments too weakly. A star marks what is adsorbed. Each fragment is alone in its cell on a clean face, where a film that grows is crowded and rough. Energies are electronic, with no zero-point energy unless they say so. The slab is Ta48N48, with its lowest 56 atoms held, in a cell of 1.12 nm² by 25 Å, with a dipole correction. Its k-mesh is 2×2 shifted for structures and 3×3 shifted for energies, which are extrapolated from a Gaussian smearing of 0.2 eV. Each energy had a search for lower electronic states. rev-vdW-DF2's also tested for a magnet, and the other methods have spin only where it found one. Wavenumbers are with the slab held still, so by the reduced mass the stretch of a bond to one of its atoms is too low, by up to about half where that atom is much the lighter. Reactants and products are each at their lowest found, and apart, from runs that aren't among those timed here. Atoms count as bonded within 1.22 times the sum of their covalent radii plus 0.1 Å, and hollows of different stacking aren't told apart.", "search": "The learned potential PET-MAD began 18 scans and 40 guesses with the bonds half made, and refined the lowest, which it also tried at 24 other places. Another learned potential climbed from 32 copies of the lowest tops. DFT tried 4 of the lowest paths, and a lower one may exist. Moves between sites and conformers are taken to be faster than the step. One calculator jumped between all these structures, which is the likely cause of any warning on its trajectory's energy.", "known_errors": ["Against 15 barriers of small molecules on Ru, Rh, Ir and NiAl, derived from measurements (three are those of functionals that match molecular beams, one of them RPBE), the mean absolute error was 0.41 eV (46% of the mean size) in rev-vdW-DF2, 0.50 (55%) in r²SCAN+rVV10, 0.35 (39%) in optB88-vdW and 0.16 (18%) in RPBE. On average rev-vdW-DF2 put the 7 from the gas 0.56 eV (77%) too low, the 5 splittings on the surface 0.29 eV (31%) too low and the 3 recombinations 0.28 eV (22%) too high. In rev-vdW-DF2, 29 differences between them of over 0.2 eV (0.87 on average) were 58% off, and 86% had the right sign. So rev-vdW-DF2 missed our pass mark (0.2 eV and 25%, with differences under 50% off and 85% right in sign). RPBE met it. Trends between faces are barely tested. No measured case had a halogen, a precursor or a large ligand, or was on Mo or a silicide.", "In all 26 whole reactions that were checked against tabulated enthalpies (of metal halides, carbonyls and RuO₄), all four methods put the way from the gaseous precursor to the film too far uphill, by a mean 1.6 to 1.9 eV a molecule (47% to 57% of the mean size). Their spread doesn't show this error, and how it's shared among the steps is unknown.", "A random 162 steps were searched again on PET-MAD alone, about three times as hard and from another seed. In rev-vdW-DF2 its top was over 0.1 eV lower (about 14% of a typical barrier) in 24, and that much higher in 11. Only 10 of the lower ones were converged saddles that lead to the products, and those were at most 0.5 eV lower.", "As a test of the program alone, VASP made r²SCAN+rVV10 single points on the same structures for 1099 steps of smaller fragments without spin. Its barriers differed from our DFT code's by a mean 0.004 eV (0.6% of their mean size), and by at most 0.03."], "outcome": "The top is a saddle that was converged on DFT's forces, with a negative curvature along its mode. DFT relaxations from its two sides gave the structures before and after it. Those could stop at 0.05 eV/Å, so either may be a shelf and no true minimum.", "top_above_the_reactants_eV": {"rev-vdW-DF2": 0.38, "r²SCAN+rVV10": 0.47, "optB88-vdW": 0.46, "RPBE": 0.7, "range": "0.32 eV, 64% of their mean size (0.09 eV without RPBE)"}, "reaction_energy_eV": {"rev-vdW-DF2": -0.57, "r²SCAN+rVV10": -0.57, "optB88-vdW": -0.54, "RPBE": -0.22, "range": "0.35 eV, 74% of their mean size (0.03 eV without RPBE)", "signs": "agree"}, "rates": {"about": "By transition-state theory, at kT/h over the highest in free energy of the top and the two sides, with no tunnelling, diffusion or count of equivalent paths. Where two fragments meet, a constant is per site, and is to be multiplied by both coverages. The adsorbate's atoms vibrate harmonically on a rigid slab, with imaginary modes and those under 50 cm⁻¹ raised to that, which understates the entropy of what is loosely bound.", "°C": [200, 300, 400], "forward": {"rev-vdW-DF2_zero_point_change_to_the_top_eV": -0.08, "rev-vdW-DF2_prefactor_over_the_top_at_300_°C_per_s": "2.1e+11", "log10_rate_constant_per_s": {"rev-vdW-DF2": [8.2, 8.7, 9.1], "r²SCAN+rVV10": [7.2, 7.9, 8.4], "optB88-vdW": [7.4, 8.1, 8.5], "RPBE": [4.8, 5.9, 6.7], "range": [3.4, 2.8, 2.4], "range_without_RPBE": [1.0, 0.8, 0.7]}}, "backward": {"rev-vdW-DF2_zero_point_change_to_the_top_eV": 0.0, "rev-vdW-DF2_prefactor_over_the_top_at_300_°C_per_s": "6.5e+12", "log10_rate_constant_per_s": {"rev-vdW-DF2": [2.6, 4.4, 5.7], "r²SCAN+rVV10": [1.7, 3.6, 5.0], "optB88-vdW": [2.2, 4.1, 5.4], "RPBE": [3.0, 4.7, 6.0], "range": [1.3, 1.1, 1.0], "range_without_RPBE": [0.9, 0.8, 0.7]}}}, "in_rev-vdW-DF2": {"apart": {"Ta(CH3)*": "Ta to 2 N and 4 Ta", "Ta(CH2)*": "Ta to 2 N and 4 Ta; C to 1 Ta", "H*": "H to 2 Ta"}, "along_the_path": {"before": {"eV_against_the_top_on_the_structures_mesh": -0.32, "parting_C2–H3_Å": 1.12, "bonded": "Ta to 2 N and 4 Ta; C to 1 Ta; H to 1 Ta"}, "top": {"eV_against_the_top_on_the_structures_mesh": 0.0, "parting_C2–H3_Å": 1.52, "bonded": "Ta to 2 N and 4 Ta; C to 1 Ta; H to 1 Ta"}, "after": {"eV_against_the_top_on_the_structures_mesh": -0.83, "parting_C2–H3_Å": 2.61, "bonded": "Ta to 2 N and 4 Ta; C to 1 Ta; H to 2 Ta"}}, "at_the_top": {"bonds_to_the_slab_Å": {"Ta1–N(s)": [1.99, 2.03], "Ta1–Ta(s)": [2.81, 2.9, 2.96, 3.45], "C2–Ta(s)": [2.4], "H3–Ta(s)": [1.88]}, "own_bonds_Å": {"Ta1–C2": 2.12, "C2–H4": 1.11, "C2–H5": 1.1}, "bader_charge_e": 0.48, "bader_charges_e": {"Ta1": 1.35, "C2": -0.71, "H3": -0.2, "H4": 0.02, "H5": 0.03}, "work_function_eV": {"clean": 4.28, "with_it": 3.91}, "d_band_centre_of_the_bonded_atoms_when_clean_eV": 0.95, "largest_move_of_a_slab_atom_Å": 0.22, "wavenumbers_cm-1": "1018i 87 145 176 183 332 412 551 617 889 1017 1313 1667 2846 2990", "structure_Å": "Ta1 0.00 0.00 0.96; C2 1.90 -0.56 1.73; H3 2.95 -1.07 0.76; H4 2.34 0.21 2.41; H5 2.04 -1.55 2.18; Ta(s) -1.81 0.34 -1.28; Ta(s) 0.15 2.93 -0.85; Ta(s) 0.15 -2.31 -0.87; N(s) 0.29 0.87 -0.85; Ta(s) 2.39 0.21 -0.50; N(s) -1.36 -1.24 0.20"}}, "run_times": ["a search for a fragment's poses with the learned potential PET-MAD (101 atoms): 251 s on 16 vCPUs (AMD EPYC).", "a search for a step's saddles with the learned potential PET-MAD (101 atoms): 1,122 s on 16 vCPUs (Intel Xeon).", "rev-vdW-DF2 search for a saddle and its ends in our DFT code, with the learned potential PET-MAD choosing the steps, 2 runs (101 atoms): 1,049 to 1,814 s each on 16 vCPUs (AMD EPYC).", "rev-vdW-DF2 relaxation of a slab in our DFT code (96 atoms): 72 s on 16 vCPUs (AMD EPYC).", "rev-vdW-DF2 single point on a slab in our DFT code, with a search for lower electronic states, 3 runs (96 to 101 atoms): 51 to 1,287 s each on 16 vCPUs (AMD EPYC, Intel Xeon).", "r²SCAN+rVV10 single point on a slab in our DFT code, with a search for lower electronic states, 2 runs (96 to 101 atoms): 514 to 632 s each on 16 vCPUs (Intel Xeon).", "optB88-vdW single point on a slab in our DFT code, with a search for lower electronic states, 2 runs (96 to 101 atoms): 78 to 122 s each on 16 vCPUs (AMD EPYC).", "RPBE single point on a slab in our DFT code, with a search for lower electronic states, 2 runs (96 to 101 atoms): 97 to 153 s each on 16 vCPUs (Intel Xeon).", "searches for saddles and their ends with a learned potential, and not DFT (101 atoms): 13 s on one shared H100.", "rev-vdW-DF2 force constants of an adsorbate by finite differences in our DFT code (101 atoms): 836 s on 16 vCPUs (Intel Xeon)."]}